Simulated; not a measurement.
{"step": "SiCH3* + H* → CH4* + Si*", "face": "Pt(111)", "about": "Part of a network of reactions for the thermal atomic layer deposition of Pt on itself. The slab was cut from the crystal at rev-vdW-DF2's lattice (a = 3.954 Å), and is 6.8 Å thick, with its lowest 50% of atoms held. In rev-vdW-DF2's tests of this slab with Cl, CO and an adatom, a finer k-mesh than the energies' moved an energy of adsorption by up to 0.02 eV (1.5%), a wider cell (where the site was the same) by 0.03 eV (1.7%), and more held layers by 0.04 eV (2.7%), where the percentages are of those energies' mean size.", "method": "Plane-wave PAW DFT in our DFT code. rev-vdW-DF2 made the structures and vibrations, from starts that learned potentials proposed, and r²SCAN+rVV10, optB88-vdW and RPBE are single points on those structures. optB88-vdW is close kin to rev-vdW-DF2, so their agreement shows little, and RPBE has no dispersion, so it binds large fragments too weakly. A star marks what is adsorbed. Each fragment is alone in its cell on a clean face, where a film that grows is crowded and rough. Energies are electronic, with no zero-point energy unless they say so. The slab is Pt76, with its lowest 38 atoms held, in a cell of 1.29 nm² by 25 Å, with a dipole correction. Its k-mesh is 2×2 shifted for structures and 3×3 shifted for energies, which are extrapolated from a Gaussian smearing of 0.2 eV. Each energy had a search for lower electronic states. rev-vdW-DF2's also tested for a magnet, and the other methods have spin only where it found one. Wavenumbers are with the slab held still, so by the reduced mass the stretch of a bond to one of its atoms is too low, by up to about half where that atom is much the lighter. Reactants and products are each at their lowest found, and apart, from runs that aren't among those timed here. Atoms count as bonded within 1.22 times the sum of their covalent radii plus 0.1 Å, and hollows of different stacking aren't told apart.", "search": "The learned potential PET-MAD began 18 scans and 40 guesses with the bonds half made, and refined the lowest, which it also tried at 24 other places. Another learned potential climbed from 32 copies of the lowest tops. DFT tried 4 of the lowest paths, and a lower one may exist. Moves between sites and conformers are taken to be faster than the step. One calculator jumped between all these structures, which is the likely cause of any warning on its trajectory's energy.", "known_errors": ["Against 15 barriers of small molecules on Ru, Rh, Ir and NiAl, derived from measurements (three are those of functionals that match molecular beams, one of them RPBE), the mean absolute error was 0.41 eV (46% of the mean size) in rev-vdW-DF2, 0.50 (55%) in r²SCAN+rVV10, 0.35 (39%) in optB88-vdW and 0.16 (18%) in RPBE. On average rev-vdW-DF2 put the 7 from the gas 0.56 eV (77%) too low, the 5 splittings on the surface 0.29 eV (31%) too low and the 3 recombinations 0.28 eV (22%) too high. In rev-vdW-DF2, 29 differences between them of over 0.2 eV (0.87 on average) were 58% off, and 86% had the right sign. So rev-vdW-DF2 missed our pass mark (0.2 eV and 25%, with differences under 50% off and 85% right in sign). RPBE met it. Trends between faces are barely tested. No measured case had a halogen, a precursor or a large ligand, or was on Mo or a silicide.", "A random 162 steps were searched again on PET-MAD alone, about three times as hard and from another seed. In rev-vdW-DF2 its top was over 0.1 eV lower (about 14% of a typical barrier) in 24, and that much higher in 11. Only 10 of the lower ones were converged saddles that lead to the products, and those were at most 0.5 eV lower.", "As a test of the program alone, VASP made r²SCAN+rVV10 single points on the same structures for 1099 steps of smaller fragments without spin. Its barriers differed from our DFT code's by a mean 0.004 eV (0.6% of their mean size), and by at most 0.03."], "outcome": "The top is a saddle that was converged on DFT's forces, with a negative curvature along its mode. DFT relaxations from its two sides gave the structures before and after it. Those could stop at 0.05 eV/Å, so either may be a shelf and no true minimum.", "top_above_the_reactants_eV": {"rev-vdW-DF2": 2.16, "r²SCAN+rVV10": 2.32, "optB88-vdW": 2.17, "RPBE": 2.18, "range": "0.16 eV, 7% of their mean size (0.16 eV without RPBE)"}, "reaction_energy_eV": {"rev-vdW-DF2": 0.8, "r²SCAN+rVV10": 1.05, "optB88-vdW": 0.68, "RPBE": 0.7, "range": "0.37 eV, 46% of their mean size (0.37 eV without RPBE)", "signs": "agree"}, "rates": {"about": "By transition-state theory, at kT/h over the highest in free energy of the top and the two sides, with no tunnelling, diffusion or count of equivalent paths. Where two fragments meet, a constant is per site, and is to be multiplied by both coverages. The adsorbate's atoms vibrate harmonically on a rigid slab, with imaginary modes and those under 50 cm⁻¹ raised to that, which understates the entropy of what is loosely bound.", "°C": [200, 300, 400], "forward": {"rev-vdW-DF2_zero_point_change_to_the_top_eV": -0.01, "rev-vdW-DF2_prefactor_over_the_top_at_300_°C_per_s": "7.1e+12", "log10_rate_constant_per_s": {"rev-vdW-DF2": [-10.0, -6.0, -3.2], "r²SCAN+rVV10": [-11.7, -7.4, -4.4], "optB88-vdW": [-10.2, -6.1, -3.3], "RPBE": [-10.3, -6.2, -3.4], "range": [1.7, 1.4, 1.2], "range_without_RPBE": [1.7, 1.4, 1.2]}}, "backward": {"rev-vdW-DF2_zero_point_change_to_the_top_eV": -0.11, "rev-vdW-DF2_prefactor_over_the_top_at_300_°C_per_s": "4.2e+10", "log10_rate_constant_per_s": {"rev-vdW-DF2": [-2.6, -0.4, 1.2], "r²SCAN+rVV10": [-1.7, 0.4, 1.9], "optB88-vdW": [-4.0, -1.5, 0.3], "RPBE": [-3.9, -1.4, 0.3], "range": [2.3, 1.9, 1.6], "range_without_RPBE": [2.3, 1.9, 1.6]}}}, "in_rev-vdW-DF2": {"apart": {"SiCH3*": "Si to 3 Pt", "H*": "H to 3 Pt", "CH4*": "no bond to the slab", "Si*": "Si to 3 Pt"}, "along_the_path": {"before": {"eV_against_the_top_on_the_structures_mesh": -1.93, "parting_C1–Si5_Å": 1.86, "forming_C1–H6_Å": 3.28, "bonded": "Si to 3 Pt; H to 1 Pt"}, "top": {"eV_against_the_top_on_the_structures_mesh": 0.0, "parting_C1–Si5_Å": 2.16, "forming_C1–H6_Å": 1.36, "bonded": "Si to 3 Pt; H to 1 Pt"}, "after": {"eV_against_the_top_on_the_structures_mesh": -1.35, "parting_C1–Si5_Å": 4.56, "forming_C1–H6_Å": 1.1, "bonded": "Si to 3 Pt"}}, "at_the_top": {"bonds_to_the_slab_Å": {"Si5–Pt(s)": [2.26, 2.27, 2.37], "H6–Pt(s)": [1.96]}, "own_bonds_Å": {"C1–H2": 1.11, "C1–H3": 1.1, "C1–H4": 1.1, "C1–Si5": 2.16, "C1–H6": 1.36, "Si5–H6": 1.76}, "bader_charge_e": 1.5, "bader_charges_e": {"C1": -0.45, "H2": 0.1, "H3": 0.07, "H4": 0.07, "Si5": 1.63, "H6": 0.08}, "work_function_eV": {"clean": 5.95, "with_it": 4.98}, "d_band_centre_of_the_bonded_atoms_when_clean_eV": -2.18, "largest_move_of_a_slab_atom_Å": 0.2, "wavenumbers_cm-1": "1163i 75 125 143 212 299 316 452 505 821 1031 1124 1317 1379 1536 2897 2993 3066", "structure_Å": "C1 0.00 0.00 3.34; H2 1.08 0.11 3.56; H3 -0.32 -0.96 3.78; H4 -0.51 0.87 3.78; Si5 -1.23 -0.13 1.57; H6 0.46 0.05 2.07; Pt(s) 0.63 0.08 0.12; Pt(s) -2.12 1.34 0.10; Pt(s) -1.76 -1.76 0.10"}}, "run_times": ["a search for a fragment's poses with the learned potential PET-MAD (81 atoms): 199 s on 16 vCPUs (Intel Xeon).", "a search for a step's saddles with the learned potential PET-MAD (82 atoms): 1,663 s on 16 vCPUs (AMD EPYC).", "rev-vdW-DF2 search for a saddle and its ends in our DFT code, with the learned potential PET-MAD choosing the steps, 2 runs (82 atoms): 780 to 2,638 s each on 16 vCPUs (Intel Xeon).", "rev-vdW-DF2 relaxation of a slab in our DFT code (76 atoms): 85 s on 16 vCPUs (Intel Xeon).", "rev-vdW-DF2 single point on a slab in our DFT code, with a search for lower electronic states, 3 runs (76 to 82 atoms): 26 to 489 s each on 16 vCPUs (AMD EPYC).", "r²SCAN+rVV10 single point on a slab in our DFT code, with a search for lower electronic states, 2 runs (76 to 82 atoms): 201 to 584 s each on 16 vCPUs (AMD EPYC, Intel Xeon).", "optB88-vdW single point on a slab in our DFT code, with a search for lower electronic states, 2 runs (76 to 82 atoms): 106 to 396 s each on 16 vCPUs (AMD EPYC, Intel Xeon).", "RPBE single point on a slab in our DFT code, with a search for lower electronic states, 2 runs (76 to 82 atoms): 62 to 88 s each on 16 vCPUs (AMD EPYC, Intel Xeon).", "searches for saddles and their ends with a learned potential, and not DFT (82 atoms): 6 s on one shared H100.", "rev-vdW-DF2 force constants of an adsorbate by finite differences in our DFT code (82 atoms): 1,119 s on 16 vCPUs (Intel Xeon)."]}